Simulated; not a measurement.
{"formula": "Sr3Pd2Ag9", "space_group": "Immm", "property": "electric field gradients and quadrupole couplings", "method": {"name": "r²SCAN", "program": "our DFT code", "known_error": "In our tests on 74 crystals, 83 quadrupole couplings of various elements lay typically 10% from the measured ones, and within 25% four times in five, though small ones can be far off."}, "notes": ["The gradients are for atoms at rest. Vzz is the tensor's principal value of largest size. A coupling is the size of eQVzz/h, for the isotope's tabulated quadrupole moment Q (Stone, IAEA, INDC(NDS)-0833, 2021). A site's number counts its element's sites in the structure's order.", "The gradient at Pd is what is left of large parts that cancel. In our repeats of gradients over 0.3 × 10²¹ V/m² that passed our other checks, our DFT code's and VASP's sizes differed by over a quarter at 3 of 36 sites of Pd and 12 of 55 of Pt."], "caution": "Some of these results are doubtful; see the notes after them.", "values": {"sites": {"Sr1": {"Vzz_1e21_V_per_m2": -2.38, "asymmetry": 0.19, "isotope": "87Sr", "quadrupole_coupling_size_MHz": 17.5, "highest_NQR_line_MHz": 2.91}, "Sr2": {"Vzz_1e21_V_per_m2": 0.61, "asymmetry": 0.23, "isotope": "87Sr", "quadrupole_coupling_size_MHz": 4.52, "highest_NQR_line_MHz": 0.749}, "Pd": {"Vzz_1e21_V_per_m2": -3.6, "asymmetry": 0.58, "Vzz_axis": "along a", "isotope": "105Pd", "quadrupole_coupling_size_MHz": 57.4, "highest_NQR_line_MHz": 16.3}, "Ag1": {"Vzz_1e21_V_per_m2": -9.07, "asymmetry": 0.88}, "Ag2": {"Vzz_1e21_V_per_m2": 9.35, "asymmetry": 0.08}, "Ag3": {"Vzz_1e21_V_per_m2": -3.81, "asymmetry": 0.19}}}, "structure": {"cell": {"a": 4.612, "b": 10.006, "c": 13.35}, "sites": [["Sr", "2a", 0, 0, 0], ["Sr", "4i", 0, 0, 0.3157], ["Pd", "4h", 0, 0.1973, 0.5], ["Ag", "2d", 0.5, 0, 0.5], ["Ag", "8l", 0, 0.275, 0.119], ["Ag", "8l", 0, 0.3588, 0.3263]], "relaxed_in": "r²SCAN", "starting_structure": "a calculated one from the Alexandria database"}, "ground_state": {"method": "r²SCAN", "program": "our DFT code", "energy_above_hull_meV_per_atom": 46, "magnetic_order": "none"}, "notes_on_the_results": {"notes": ["By Löwdin's projections, Pd's d orbitals hold 9.55 electrons, and dxy + dx²−y² − (dxz + dyz)/2 − dz² is +0.03, with z along the axis of Vzz. These counts move charge from anions to cations, so they compare only between sites with like neighbours, and to about 0.03 electron. A positive imbalance makes Vzz more positive, but uneven p orbitals, which aren't counted, often outweigh it.", "At Sr1, Sr2, Ag1, Ag2 and Ag3, a coarser mesh of k-points may change the gradient by up to a quarter, or by 0.04 × 10²¹ V/m² where it is small.", "Where the asymmetry is near 1, Vzz's sign and axis say little."]}, "run_times": {"this_property": ["Our DFT code, r²SCAN single point with electric field gradients, 2 runs (14 atoms): 18 s (288 k-points) and 49 s (675 k-points) on 16 vCPUs (Intel Xeon).", "Our DFT code, r²SCAN single point (14 atoms, 288 k-points): 32 s on 16 vCPUs (Intel Xeon).", "Together these used 26 vCPU-minutes."]}}